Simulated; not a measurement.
{"material": "amorphous Si₈₃Sr₁₇ oxynitride with 76% N", "family": "silicate glasses and oxynitrides", "design": {"base": "Si", "second": "Sr", "second_percent": 17, "third": null, "third_percent": 0, "fourth": null, "fourth_percent": 0, "nitrogen": 76}, "nominal_atomic_percent": {"N": 43.33, "O": 13.68, "Si": 35.68, "Sr": 7.31}, "method": "One cell of this glass, which learned potentials quenched from the melt and DFT then relaxed. One cell's values scatter about the glass's. Springs kept the hot anions from pairing. So fast a quench leaves more disorder than a real glass has, and the composition may really crystallise or unmix. VASP then calculated the cells in r²SCAN+rVV10 at one k-point, without spin. A cell counts as relaxed if no force is over 0.15 eV/Å. A learned potential proposes how the ions follow a strain or a field, and directions in which it slides are pinned. That can leave one cell's modulus a fifth too high. The moduli are Voigt's averages, an upper bound. Neighbours are counted within 1.32 times the cation's usual distance to its three nearest anions, and their means are over the cations. The mean bond length averages each kind of bond's median. The formation energy is from the elements' crystals and molecules, whose runs had their own cutoff and k-meshes, with no correction. The electrons' responses are plain r²SCAN's. The spectrum is of independent electrons on a finer mesh, with the empty bands raised by HSE06's shift. Tauc's line is fitted where α is 30,000 to 200,000 per cm, and no gap is given where it ends well below the cells' lowest transitions. The index is at 633 nm, from ε∞ in a finite field, with that spectrum's dispersion.", "check_against_measurements": {"summary": "Against measurements on dense films and bulk glasses of oxides and oxynitrides, this method's mean error, and its root-mean-square error in a change, were: density 1% low and 5% (45 cases); Young's modulus 18% low and 21% (29 cases); index 1% high and 3% (34 cases); dielectric constant κ 3% low and 37% (76 cases); Tauc gap 13% low and 23% (31 cases, and 1 with no value). Over amorphous materials of all sorts, they were 1% high and 2% for 50 bond lengths, and 1% high and 13% for 53 coordination numbers. No formation energy or thermal conductivity was compared.", "properties": {"density": {"bar": "met", "least_change_taken_as_resolved": "12%"}, "Young's modulus": {"bar": "missed, with an error in a change of 21% (23% among films), against a bar of 11% and 64% for predicting no change", "least_change_taken_as_resolved": "26%"}, "refractive index": {"bar": "missed, with an error in a change of 4.1% among films, against a bar of 3.5% and 19% for predicting no change", "least_change_taken_as_resolved": "7%"}, "dielectric constant κ": {"bar": "missed, with an error in a change of 37% (45% among films), against a bar of 15% and 90% for predicting no change", "least_change_taken_as_resolved": "45%"}, "Tauc gap": {"bar": "missed, with an error in a change of 23%, against a bar of 9% and 39% for predicting no change", "least_change_taken_as_resolved": "26%"}, "mean bond length": {"bar": "missed, with an error in a change of 2.7% among films, against a bar of 2% and 22% for predicting no change", "least_change_taken_as_resolved": "4%"}, "mean coordination number": {"bar": "missed, with an error in a change of 13% (15% among films), against a bar of 10% and 69% for predicting no change", "least_change_taken_as_resolved": "17%"}}}, "atoms_in_the_cell": {"N": 42, "O": 14, "Si": 35, "Sr": 7}, "density_g_per_cm3": 3.329, "youngs_modulus_gpa": 185.788, "mean_coordination": 4.524, "mean_bond_length_angstrom": 1.993, "formation_energy_ev_per_atom": -1.602, "static_dielectric_constant": 9.968, "refractive_index": 1.932, "tauc_gap_ev": 4.74, "bulk_modulus_gpa": 130.922, "shear_modulus_gpa": 73.522, "electronic_dielectric_constant": 3.631, "hse06_gap_between_levels_at_gamma_ev": 4.238, "failures": [], "structure_from_the_learned_potential": {"cubic_cell_side_angstrom": 10.629, "positions_angstrom": {"N": [[6.196, 8.53, 2.825], [9.205, 1.334, 1.116], [2.725, 8.629, 0.233], [4.081, 9.176, 6.77], [3.814, 10.47, 2.197], [1.495, 8.865, 2.55], [8.37, 1.87, 6.688], [0.036, 2.38, 3.168], [1.928, 4.261, 2.96], [9.84, 5.923, 10.562], [8.147, 0.204, 8.99], [3.01, 4.345, 0.328], [9.614, 9.856, 6.765], [6.008, 3.411, 7.663], [2.179, 6.236, 6.753], [5.378, 3.996, 10.319], [7.648, 4.686, 0.822], [6.769, 6.018, 9.005], [9.08, 7.843, 8.743], [10.572, 8.47, 0.379], [5.097, 6.335, 6.798], [10.162, 6.881, 6.359], [3.851, 2.259, 3.837], [9.528, 9.668, 2.867], [3.867, 4.791, 8.277], [6.607, 10.567, 6.335], [4.277, 1.438, 6.495], [1.201, 8.623, 7.861], [0.334, 4.41, 5.258], [7.842, 0.862, 3.883], [1.697, 6.373, 1.52], [0.29, 3.597, 0.682], [6.338, 8.617, 8.238], [3.881, 4.25, 5.318], [4.639, 10.34, 4.408], [5.069, 6.484, 0.559], [7.36, 10.391, 1.212], [3.483, 2.169, 9.051], [7.681, 7.602, 0.519], [3.667, 7.706, 3.498], [4.722, 4.459, 2.568], [1.084, 0.352, 1.139]], "O": [[1.58, 6.532, 9.504], [5.58, 0.644, 8.68], [9.882, 4.95, 2.676], [3.817, 7.588, 8.809], [1.255, 6.814, 4.251], [8.189, 3.411, 9.07], [7.654, 7.108, 6.647], [6.237, 2.541, 5.054], [1.973, 0.429, 4.45], [10.58, 1.473, 8.179], [8.161, 6.105, 4.46], [6.893, 1.991, 0.084], [8.43, 4.622, 6.825], [5.372, 9.016, 0.175]], "Si": [[1.353, 7.457, 0.255], [6.736, 10.291, 8.086], [7.734, 3.28, 7.463], [4.643, 9.076, 3.199], [9.282, 0.617, 7.722], [2.426, 9.872, 1.496], [8.535, 0.3, 2.457], [9.486, 4.801, 1.099], [3.757, 3.688, 9.592], [4.258, 7.896, 10.521], [2.121, 7.309, 2.933], [2.132, 7.288, 8.173], [4.528, 4.888, 0.976], [6.67, 8.852, 1.245], [4.609, 2.648, 5.35], [0.104, 9.495, 1.786], [0.816, 5.981, 5.604], [5.566, 5.106, 8.12], [7.313, 1.277, 5.396], [7.529, 7.397, 8.236], [3.637, 5.336, 6.649], [6.808, 6.172, 0.135], [7.042, 3.545, 10.312], [1.663, 4.634, 1.306], [8.683, 6.012, 5.94], [10.177, 8.374, 7.462], [0.293, 3.995, 3.597], [3.362, 0.644, 3.717], [4.806, 1.936, 8.048], [0.125, 1.948, 1.552], [3.453, 3.92, 3.553], [4.877, 10.451, 6.055], [8.011, 0.77, 0.0], [4.913, 7.963, 7.496], [9.285, 7.495, 10.428]], "Sr": [[5.804, 6.188, 3.991], [0.022, 4.32, 8.769], [8.148, 8.811, 4.704], [0.106, 1.547, 5.341], [1.822, 0.229, 9.124], [5.904, 1.909, 2.381], [1.996, 8.929, 5.379]]}}, "structure_relaxed_by_dft": {"cubic_cell_side_angstrom": 10.631, "positions_angstrom": {"N": [[6.198, 8.53, 2.831], [9.217, 1.32, 1.108], [2.723, 8.628, 0.227], [4.077, 9.179, 6.776], [3.822, 10.467, 2.198], [1.502, 8.874, 2.55], [8.373, 1.867, 6.69], [0.008, 2.386, 3.162], [1.92, 4.253, 2.96], [9.869, 5.939, 10.578], [8.153, 0.196, 8.987], [3.01, 4.344, 0.335], [9.625, 9.862, 6.762], [6.012, 3.406, 7.669], [2.176, 6.239, 6.751], [5.383, 3.984, 10.358], [7.67, 4.679, 0.813], [6.77, 6.014, 9.0], [9.079, 7.842, 8.746], [10.566, 8.483, 0.382], [5.092, 6.345, 6.79], [10.161, 6.882, 6.358], [3.852, 2.263, 3.833], [9.546, 9.684, 2.88], [3.886, 4.796, 8.285], [6.608, 10.565, 6.336], [4.273, 1.436, 6.495], [1.194, 8.618, 7.868], [0.325, 4.409, 5.26], [7.835, 0.865, 3.88], [1.697, 6.383, 1.524], [0.281, 3.605, 0.683], [6.335, 8.618, 8.25], [3.871, 4.246, 5.325], [4.647, 10.348, 4.409], [5.066, 6.484, 0.55], [7.369, 10.383, 1.215], [3.482, 2.175, 9.054], [7.678, 7.597, 0.514], [3.665, 7.718, 3.505], [4.722, 4.469, 2.584], [1.096, 0.363, 1.154]], "O": [[1.588, 6.527, 9.503], [5.578, 0.638, 8.678], [9.888, 4.964, 2.678], [3.817, 7.595, 8.809], [1.257, 6.811, 4.251], [8.196, 3.408, 9.071], [7.649, 7.113, 6.646], [6.236, 2.535, 5.054], [1.978, 0.434, 4.453], [10.586, 1.478, 8.183], [8.152, 6.109, 4.457], [6.902, 1.978, 0.073], [8.426, 4.625, 6.825], [5.376, 9.017, 0.179]], "Si": [[1.337, 7.453, 0.252], [6.737, 10.287, 8.088], [7.736, 3.275, 7.463], [4.647, 9.084, 3.201], [9.286, 0.619, 7.722], [2.433, 9.872, 1.491], [8.541, 0.303, 2.459], [9.49, 4.807, 1.098], [3.772, 3.694, 9.605], [4.257, 7.899, 10.527], [2.123, 7.315, 2.934], [2.134, 7.285, 8.172], [4.528, 4.891, 0.991], [6.673, 8.846, 1.248], [4.607, 2.646, 5.35], [0.11, 9.508, 1.788], [0.811, 5.98, 5.602], [5.584, 5.112, 8.094], [7.315, 1.273, 5.398], [7.526, 7.402, 8.239], [3.633, 5.338, 6.66], [6.806, 6.162, 0.131], [7.046, 3.535, 10.319], [1.66, 4.644, 1.305], [8.679, 6.017, 5.94], [10.173, 8.373, 7.465], [0.288, 3.996, 3.598], [3.369, 0.647, 3.715], [4.805, 1.934, 8.05], [0.126, 1.953, 1.548], [3.447, 3.923, 3.556], [4.876, 10.452, 6.057], [8.019, 0.759, 10.631], [4.917, 7.966, 7.498], [9.286, 7.5, 10.432]], "Sr": [[5.792, 6.199, 4.012], [0.003, 4.321, 8.757], [8.158, 8.815, 4.698], [0.101, 1.539, 5.333], [1.835, 0.217, 9.098], [5.903, 1.898, 2.373], [1.98, 8.94, 5.385]]}}, "run_times": ["melt and quench on the learned potential PET-MAD-S 1.6 (with VASP's single points, to correct its pressure), 6 runs (98 to 102 atoms): 6,784 to 7,809 s each on 4 vCPUs (AMD EPYC).", "r²SCAN+rVV10 relaxation in VASP, 6 runs (98 to 102 atoms): 179 to 3,213 s each on 16 vCPUs (AMD EPYC, Intel Xeon).", "r²SCAN response to a field in VASP, 4 runs (98 to 102 atoms): 691 to 1,503 s each on 16 vCPUs (AMD EPYC, Intel Xeon).", "r²SCAN+rVV10 force constants in VASP, 4 runs (98 to 102 atoms): 398 to 763 s each on 16 vCPUs (AMD EPYC).", "r²SCAN+rVV10 elastic constants in VASP, 6 runs (98 to 102 atoms): 616 to 1,076 s each on 16 vCPUs (AMD EPYC, Intel Xeon).", "HSE06 levels in VASP, 4 runs (98 to 102 atoms): 92 to 178 s each on 16 vCPUs (AMD EPYC, Intel Xeon).", "r²SCAN optical spectrum in VASP, 4 runs (98 to 102 atoms): 525 to 681 s each on 16 vCPUs (AMD EPYC)."]}